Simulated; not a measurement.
{"formula": "AgAlCr4Te8", "space_group": "F-43m", "property": "magnetic ground state among collinear orders", "method": {"name": "r²SCAN+rVV10", "program": "dft", "known_error": "On insulators without a U in our tests, it told rightly whether a magnet has a net moment or is an antiferromagnet in 124 of 135, missed measured ordered moments by 0.4 μB on average, and gave an order to 9 of 22 that really have none. Its competing phases and elements may have used one too. Put on one zero, their energies agreed within 0.13 meV per atom in nine of ten, but about one magnetic run in fifty ended in another state."}, "notes": ["The moments are spins alone, and a site's is that within a sphere whose radius is about 0.4 of its atom's shortest bond.", "A label such as Te1 counts that element's sites, in the structure's order.", "The values with spin–orbit coupling rest on a further run, with no atom moved and the spins started along c. All the others leave it out."], "caution": "Some of these results are doubtful; see the notes after them.", "structure": {"cell": {"a": 11.445}, "sites": [["Ag", "4a", 0, 0, 0], ["Al", "4c", 0.25, 0.25, 0.25], ["Cr", "16e", 0.6279, 0.6279, 0.6279], ["Te", "16e", 0.3837, 0.3837, 0.3837], ["Te", "16e", 0.8629, 0.8629, 0.8629]], "relaxed_in": "r²SCAN+rVV10", "starting_structure": "a calculated one, made by putting other elements into a structure from the Materials Project or the Crystallography Open Database and relaxing it with the learned potential PET-OMat"}, "values": {"magnetic_order": "ferromagnetic", "kind_of_order_is_decided_in_this_method": false, "net_moment_μB_per_formula_unit": 12.0, "magnetisation_T": 0.37, "site_moments_μB": {"Ag": -0.06, "Cr": 3.14, "Te1": -0.09, "Te2": -0.18}, "with_spin_orbit": {"sizes_of_spin_moments_μB": {"Cr": 3.15, "Te": 0.13}, "net_spin_moment_μB_per_formula_unit": 12.01}, "without_it_on_the_same_k_points": {"sizes_of_spin_moments_μB": {"Cr": 3.14, "Te": 0.13}, "net_spin_moment_μB_per_formula_unit": 12.0}, "list_of_orders": [{"order": "spins opposed in none of the Cr–Cr pairs at 3.95 Å, 2/3 at 4.14 Å and 2/3 at 7.01 Å", "energy_meV_per_magnetic_atom": -0.3}, {"order": "parallel spins", "energy_meV_per_magnetic_atom": 0}, {"order": "spins opposed in 2/3 of the Cr–Cr pairs at 3.95 Å, none at 4.14 Å and 2/3 at 7.01 Å", "energy_meV_per_magnetic_atom": 57}, {"order": "spins opposed in half of the Cr–Cr pairs at 3.95 Å, half at 4.14 Å and half at 7.01 Å", "energy_meV_per_magnetic_atom": 61}]}, "ground_state": {"method": "r²SCAN+rVV10", "program": "dft", "energy_above_hull_meV_per_atom": 0}, "notes_on_the_results": {"notes": ["By their coarse meshes of k-points, the list's energies can be several meV off.", "The magnetic order is undecided, since the lowest states are too close to rank with confidence. One of them has opposed spins and no net moment, and the values are for another.", "No state is clearly lower than this one, of those found from six collinear starts. The list's distances and energies, per Cr, are from rougher runs with fewer k-points, on the structure relaxed from parallel spins. With the full k-points, and relaxed only where that promised a gain, the best other state lies 0.1 meV per Cr lower. That is so slight that parallel spins are shown by convention. The gap depends on the order: in r²SCAN+rVV10 and on the same k-points, another state, with opposed spins and no net moment, has a gap that is 0.45 eV wider. The list leaves out further states, from +66 up.", "Calculated moments can open a gap as narrow as this crystal's in one that is really a metal, as r²SCAN's do in TaSe₂, though a real gap may also be wider."]}}